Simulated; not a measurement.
{"formula": "Rb3NpGe2O8", "space_group": "C2/m", "property": "relaxed structure and formation energy", "method": {"name": "r²SCAN", "program": "dft", "known_error": "On compounds of Pa to Cm in our tests, with or without rVV10, it missed over 50 measured formation enthalpies by 0.07 to 0.08 eV per atom and 147 volumes by 2.2% on average."}, "notes": ["A learned potential took the relaxation's first steps, and DFT finished it. No distortion of lower symmetry was looked for, except any that an order of spins or orbitals brings, so the crystal may be unstable against one.", "The values with spin–orbit coupling rest on a further run, with no atom moved and the spins started along c. All the others leave it out. With Pa to Cm we haven't tested the coupling's effect on the formation energy against measurement, and it can differ much between functionals and between programs.", "The hull is built from a list of measured and predicted phases of these elements, in the same method. Most of those were relaxed by a learned potential and then loosely by DFT, which in a few left the potential's cell as it was.", "In our tests the cohesive energies of Th to Cm missed by up to 1 eV per atom.", "A label such as Rb1 counts that element's sites, in the structure's order.", "The formation energy is relative to bcc Rb, α-Np, diamond Ge and O₂ molecules.", "Our list of phases has no other structure of this formula, so none was compared.", "A partly filled 5f shell has several states in r²SCAN, and a calculation can end in one that is up to 0.1 eV per atom above the lowest, with another gap and another ranking of the magnetic orders. An order of the 5f electrons can distort a crystal far more here than it really does: in our tests it strained a cubic one by 3.5%.", "The moments on neptunium are the spins alone, without the orbital moment, which opposes the spin and is usually as large or larger. The real moments on neptunium, and their order, may be quite different, or they may vanish.", "Neptunium has no stable isotope, so this crystal is radioactive.", "With spin–orbit coupling a gap in r²SCAN is usually too narrow, so it needn't be nearer the real one than the gap without.", "r²SCAN can choose the wrong magnetic order, or give one to a crystal that really has none."], "caution": "Some of these results are doubtful; see the notes after them.", "structure": {"cell": {"a": 9.752, "b": 5.864, "c": 8.493, "beta": 90.55}, "sites": [["Rb", "2a", 0, 0, 0], ["Rb", "4i", 0.3092, 0, 0.213], ["Np", "2c", 0, 0, 0.5], ["Ge", "4i", 0.344, 0, 0.7076], ["O", "4i", 0.2064, 0, 0.5662], ["O", "4i", 0.2793, 0, 0.8928], ["O", "8j", 0.0511, 0.2572, 0.325]], "relaxed_in": "r²SCAN", "before_relaxation": {"source": "a calculated one from the Alexandria database", "space_group": "P-3m1", "cell": {"a": 5.938, "c": 8.438}, "sites": [["Rb", "1a", 0, 0, 0], ["Rb", "2d", "1/3", "2/3", 0.2447], ["Np", "1b", 0, 0, 0.5], ["Ge", "2d", "1/3", "2/3", 0.7259], ["O", "2d", "1/3", "2/3", 0.9281], ["O", "6i", 0.1699, 0.8301, 0.6478]]}}, "values": {"formation_energy_eV_per_atom": -2.26, "energy_above_hull_meV_per_atom": 39, "cohesive_energy_eV_per_atom": 4.91, "band_gap_eV": 1.15, "gap_is_direct": false, "least_direct_gap_eV": 1.17, "density_g_per_cm3": 5.24, "volume_Å3_per_atom": 17.35, "magnetic_order": "ferromagnetic", "kind_of_order_is_decided_in_this_method": false, "net_moment_μB_per_formula_unit": 2.0, "formation_energy_with_spin_orbit_eV_per_atom": -2.271, "band_gap_with_spin_orbit_eV": 0.9, "dimensions_of_bonding": 3, "is_polar": false, "nearest_neighbours_Å": {"Ge–O": 1.7, "Np–O": 2.08, "Rb–O": 2.73}, "neighbours": {"Rb1": "10 O (2 at 2.88, 4 at 3.18 and 4 at 3.74 Å) and 2 Rb at 3.50 Å [2 more O at 4.22 Å]", "Rb2": "8 O at 2.73 to 3.18 Å [2 more O at 3.48 Å]", "Np": "6 O (2 at 2.08 and 4 at 2.18 Å) [NpO₆ octahedron]", "Ge": "4 O (1 at 1.70, 2 at 1.78 and 1 at 1.79 Å) [GeO₄ tetrahedron]", "O1": "1 Ge at 1.79 Å, 1 Np at 2.08 Å and 1 Rb at 3.17 Å", "O2": "1 Ge at 1.70 Å and 6 Rb (4 at 2.73 to 3.18 and 2 at 3.74 Å)", "O3": "1 Ge at 1.78 Å, 1 Np at 2.18 Å and 3 Rb (1 at 2.91, 1 at 3.09 and 1 at 3.18 Å)"}, "shortest_distances_of_other_pairs_Å": {"Rb–Ge": 3.36, "Np–Ge": 3.75, "Rb–Np": 3.9}, "lowest_mixture_of_other_formulas": [{"formula": "Rb2Ge2O5", "space_group": "C2/c", "share_of_atoms": 0.643, "formation_energy_eV_per_atom": -1.907, "structure_is_from": "OQMD"}, {"formula": "Rb2NpO4", "space_group": "I4/mmm", "share_of_atoms": 0.25, "formation_energy_eV_per_atom": -2.708, "structure_is_from": "the Materials Project"}, {"formula": "NpO2", "space_group": "Fm-3m", "share_of_atoms": 0.107, "formation_energy_eV_per_atom": -3.689, "structure_is_from": "the Materials Project"}], "energy_above_that_mixture_meV_per_atom": 39}, "notes_on_the_results": {"notes": ["The crystal's relaxation began in space group P-3m1 with 14 atoms in the primitive cell, and didn't keep that symmetry.", "Through its 6 O, Np shares corners with 6 Ge. Through its 4 O, Ge shares corners with 3 Np. That count leaves out Rb.", "The magnetic order is undecided, since an order that lay near or below parallel spins in rougher runs has no final run on this structure.", "The band gap is indirect, from the zone-boundary point k = (1, 0, 0) to the zone-boundary point k = (0, 0, 0.5). Both edges of the gap belong to the majority spin. The least direct gap within one spin lies at the zone-boundary point k = (1, 0, 0). r²SCAN puts the filled 5f levels of neptunium too high and the empty ones too low, so the real gap may be much wider than r²SCAN's, as it was by 1.5 to 2 eV in our tests of three dioxides. Here k is in the reciprocal axes of the conventional cell."]}, "run_times": {"relaxation_and_ground_state": ["The learned potential PET-OMat, first guess at the structure, which DFT may not use (14 atoms): 10 s on 4 vCPUs (AMD EPYC).", "r²SCAN single point, 5 runs (14 atoms): from 13 s (144 k-points, light settings) to 64 s (144 k-points, spin-polarised, light settings) on 4 vCPUs (Intel Xeon), summing to 3.2 min.", "r²SCAN single point, 22 runs (spin-polarised): from 16 s (14 atoms, 100 k-points, light settings) to 2.0 min (28 atoms, 96 k-points) on 16 vCPUs, summing to 19 min.", "r²SCAN relaxation, 3 runs (spin-polarised): from 2.2 min (14 atoms, 75 k-points, 21 steps) to 11 min (28 atoms, 24 k-points, 20 steps) on 16 vCPUs, summing to 16 min.", "r²SCAN single point with band energies, 2 runs (14 atoms, 180 k-points, spin-polarised): 46 s (bands at 89 k-points) and 56 s (bands at 10 k-points) on 16 vCPUs (Intel Xeon).", "r²SCAN single point with band energies (14 atoms, 24 k-points, bands at 14 k-points, spin-polarised): 81 s on 4 vCPUs (Intel Xeon).", "r²SCAN+SOC single point with band energies, 2 runs (14 atoms, 24 k-points): 30 s (bands at 14 k-points) and 7.9 min (with a search for the band edges over many further k-points) on 16 vCPUs.", "Together these used 12 vCPU-hours."]}}